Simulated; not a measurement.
{"formula": "RbFeMo2O8", "space_group": "P-3m1", "property": "the optical frequencies, with the atoms that move in each", "method": {"name": "lattice dynamics at Γ, starting from the crystal as relaxed in BEEF-vdW", "program": "VASP 6.6.1", "run_in": "BEEF-vdW", "as_run": ["VASP calculated the vibrations at Γ from displacements in BEEF-vdW, for the relaxed crystal, in its magnetic order and averaged over that order's domains."], "in_general": "The harmonic frequencies at the zone centre of the primitive cell are calculated in the ground state's own method and magnetic order, for a metal or an insulator. They leave out the longitudinal shift, anharmonicity and the rest of the zone, so they can't show that a crystal is stable. Against 15 or more crystals' measurements, r²SCAN's and HSE06's highest frequency was typically 2 or 3% off, more if soft. Our DFT code gives the force constants, or VASP the forces on displaced atoms, from which our own scripts take them. The scripts impose the crystal's symmetry and the acoustic sum rule, and find the modes."}, "notes": ["VASP calculated the vibrations at Γ from displacements in BEEF-vdW, for the relaxed crystal, in its magnetic order and averaged over that order's domains."], "caution": "Some of these results are doubtful; see the notes after them.", "values": {"lowest_optical_vibration_at_Γ_in_cm⁻¹": -30, "highest_vibration_at_Γ_without_the_longitudinal_shift_in_cm⁻¹": 919}, "structure": {"cell": {"a": 5.774, "c": 7.863}, "sites": [["Rb", "1a", 0, 0, 0], ["Fe", "1b", 0, 0, 0.5], ["Mo", "2d", "1/3", "2/3", 0.2774], ["O", "2d", "1/3", "2/3", 0.0567], ["O", "6i", 0.1629, 0.8371, 0.3478]], "relaxed_in": "BEEF-vdW", "starting_structure": "a calculated one from the Materials Project"}, "notes_on_the_results": {"notes": ["Optical vibrations at Γ in cm⁻¹, each with the element that has the largest share of its kinetic energy: 30i (100% O), 34 (×2, 76% O), 59 (×2, 81% Rb), 84 (81% Rb), 123 (100% O), 130 (×2, 67% O), 132 (×2, 94% O), 147 (75% Mo), 182 (×2, 76% Fe), 239 (61% Fe), 283 (×2, 97% O), 325 (×2, 92% O), 329 (×2, 89% O), 342 (68% O), 347 (×2, 78% O), 347 (94% O), 698 (×2, 77% O), 728 (×2, 77% O), 832 (83% O), 905 (82% O), 914 (97% O), 919 (99% O). In a polar crystal these are the transverse frequencies.", "The lowest frequency is too near zero to tell whether the crystal would distort, since for such a vibration a real one under 32 cm⁻¹ can't be told from an imaginary one.", "By site, the lowest vibration's kinetic energy is 100% O2.", "With an imaginary vibration, no element's frequency in step with its copies is given, nor the root mean square of all."], "on_the_method": {"caveats": ["The lowest frequency is too near zero to tell whether the crystal would distort, since for such a vibration a real one under 32 cm⁻¹ can't be told from an imaginary one."]}}, "run_times": {"this_calculation": ["VASP, BEEF-vdW forces in one displaced cell for Γ phonons, 26 runs (24 atoms, 48 k-points, spin-polarised): 11 to 34 min each on 16 vCPUs, summing to 10 h."]}}